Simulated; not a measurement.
{"formula": "MoF5", "space_group": "C2/m", "property": "relaxed structure and ground state", "method": {"name": "vdW-DF2", "program": "VASP 6.6.1", "in_general": "The crystal is relaxed with density functional theory in VASP, a plane-wave PAW code, using vdW-DF2, a nonlocal van der Waals functional, with spin. DFT starts from a learned potential's guess (PET-MAD or PET-OMat) where that lies near the starting structure, and from the starting structure too where the guess goes far. A few collinear magnetic orders are tried wherever a moment survives, and the relaxation keeps the starting symmetry unless such an order lowers it. All this is at 0 K, for perfectly ordered crystals, without zero-point energy, spin–orbit coupling or a Hubbard U. VASP gives the energies, forces and stresses, and our own optimiser moves the atoms and the cell, with the stress corrected for the finite cutoff."}, "values": {"volume_Å3_per_atom": 14.9, "density_g_per_cm3": 3.55, "formation_energy_eV_per_atom": -2.721, "band_gap_eV": 0.44, "least_direct_gap_eV": 0.44, "magnetic_order": "ferrimagnetic", "net_spin_moment_μB_per_formula_unit": 0.0, "largest_atomic_spin_moment_μB": 0.47}, "structure": {"cell": {"a": 9.667, "b": 14.482, "c": 5.147, "beta": 96.92}, "sites": [["Mo", "4g", 0, 0.2051, 0], ["Mo", "4i", 0.2598, 0, 0.7439], ["F", "4i", 0.1335, 0, 0.442], ["F", "4i", 0.3398, 0, 0.09], ["F", "8j", 0.1071, 0.1875, 0.3201], ["F", "8j", 0.1168, 0.2949, 0.8772], ["F", "8j", 0.1274, 0.1017, 0.87], ["F", "8j", 0.1263, 0.4065, 0.3665]], "relaxed_in": "vdW-DF2", "starting_structure": "a calculated one from the Materials Project", "before_relaxation": {"space_group": "C2/m", "cell": {"a": 9.505, "b": 14.109, "c": 5.052, "beta": 96.62}, "sites": [["Mo", "4g", 0, 0.2069, 0], ["Mo", "4i", 0.2596, 0, 0.7422], ["F", "4i", 0.1328, 0, 0.4434], ["F", "4i", 0.3372, 0, 0.0886], ["F", "8j", 0.1055, 0.1878, 0.3192], ["F", "8j", 0.1186, 0.2966, 0.8807], ["F", "8j", 0.1272, 0.1024, 0.8696], ["F", "8j", 0.1272, 0.4053, 0.3667]]}}, "notes_on_the_results": {"notes": ["Relaxed MoF₅: space group C2/m, 24 atoms in the primitive cell, 14.90 Å³ per atom, 3.55 g/cm³", "Neighbours: Mo1 has 6 F (2 at 1.85, 2 at 1.88 and 2 at 2.10 Å) [MoF₆ octahedron, uneven bonds, angles 84 to 96°]. Mo2 has 6 F (4 at 1.85 to 1.88 and 2 at 2.10 Å) [MoF₆ octahedron, uneven bonds, angles 84 to 96°]. F1, F2, F3, F4 and F6 have 1 Mo at 1.85 to 1.88 Å. F5 has 2 Mo at 2.10 Å (178° apart).", "The strongest bonds, judged by their lengths, form separate Mo₄F₂₀ groups, and the shortest contact between those is F–F at 2.72 Å.", "Formation energy: −2.721 eV per atom, from bcc Mo (space group Im-3m) and F₂ molecules.", "Magnetism: ferrimagnetic, with no net moment. Its opposed Mo moments are equal, as in an antiferromagnet, and it counts as ferrimagnetic only because no symmetry relates their sites. Spins are opposed in all of the Mo1–Mo2 pairs at 4.20 Å and in all at 4.96 Å. The pairs that F bridges at over 140° are Mo–F–Mo at 4.20 Å (178°), all opposed. The moments within atomic spheres, whose radii are about 0.4 of each atom's shortest bond and so grow with it, are Mo1 0.47, Mo2 −0.47, F4 0.06, F6 −0.06 μB.", "No state is clearly lower than this one, of those found from 15 collinear starts. On the structure relaxed from parallel spins, rougher runs with fewer k-points give the states these energies in meV per Mo, by the share of pairs that are opposed: all of Mo1–Mo2 at 4.22 Å, half at 4.96 Å and all of Mo1–Mo1 at 5.14 Å, −32; all of Mo1–Mo2 at 4.22 Å, all at 4.96 Å and all of Mo1–Mo1 at 5.14 Å, −31; this order (all of Mo1–Mo2 at 4.22 Å, all at 4.96 Å and none of Mo1–Mo1 at 5.14 Å), −30; parallel, 0. With each relaxed and with the full k-points, this state lies 32 meV per Mo below parallel spins. The list leaves out further states, from −30 up.", "Band gap (vdW-DF2): 0.44 eV, direct, at the zone-boundary point k = (0.5, 0.5, −0.5). Both edges belong to the spin of the negative moments. The valence bands are as high at Γ, to within 0.01 eV. The conduction bands are as low at a point near k = (0.62, 0, −0.51), to within 0.01 eV. Here k is in the reciprocal axes of the conventional cell."]}, "run_times": {"this_calculation": ["VASP, vdW-DF2 single point, 21 runs: from 92 s (24 atoms, 30 k-points, spin-polarised, light settings) to 12 min (48 atoms, 24 k-points, spin-polarised, light settings) on 32 vCPUs, summing to 1.8 h.", "The learned potential PET-OMat, finite-difference Hessian to precondition DFT's relaxation, 8 runs: from 11 s (24 atoms) to 19 s (48 atoms) on 4 vCPUs (AMD EPYC), summing to 1.9 min.", "VASP, vdW-DF2 relaxation, 8 runs (spin-polarised): from 9.3 min (24 atoms, 36 k-points, 4 steps) to 62 min (48 atoms, 36 k-points, 3 steps) on 32 vCPUs, summing to 3.9 h.", "VASP, vdW-DF2 single point with band energies (24 atoms, 72 k-points, bands at 180 k-points, spin-polarised): 20 min on 32 vCPUs (AMD EPYC).", "Together these used 194 vCPU-hours."]}}